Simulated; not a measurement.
{"formula": "VFeCoIr", "space_group": "Pmmm", "property": "magnetic moments under pressure", "method": {"name": "r²SCAN, from cells of slightly less and more volume with the shape and atoms relaxed, at 0 K", "program": "dft", "known_error": "In our tests of r²SCAN on three strongly magnetic metals, the net moment's fall with pressure was within 12% of the measured one in two of them, but three times too small in YFe₂, and in 29 crystals whose d ln m/d ln V was 1 or more, another meta-GGA found no magnetic order in half, and typically differed by a factor of two in the rest."}, "notes": ["The values leave out spin–orbit coupling.", "The remaining notes are on the crystal's structure and ground state.", "r²SCAN puts the magnetic metals Cr, Fe and Co too low in energy beside many of their compounds, so one that has been made can seem unstable, most of all where that element is among its competing phases.", "r²SCAN can give a metal moments that are too large, or that the real one lacks, and can choose the wrong order."], "structure": {"cell": {"a": 3.622, "b": 3.681, "c": 3.749}, "sites": [["V", "1a", 0, 0, 0], ["Fe", "1g", 0, 0.5, 0.5], ["Co", "1d", 0.5, 0, 0.5], ["Ir", "1f", 0.5, 0.5, 0]], "relaxed_in": "r²SCAN", "starting_structure": "a calculated one from the Alexandria database"}, "values": {"log_moment_slope_with_log_volume": 1.73, "hydrostatic_bulk_modulus_GPa": 206}, "ground_state": {"method": "r²SCAN", "program": "dft", "energy_above_hull_meV_per_atom": 165, "magnetic_order": "ferrimagnetic"}, "notes_on_the_results": {"notes": ["With 2% less and more volume (steps of 0.02 in ln V), and the shape and atoms relaxed, in the same magnetic order, the pressure changes by +4.34 and −3.91 GPa, which is a bulk modulus of 206 GPa. Each 1% of volume changes a by 0.26%, b by 0.33% and c by 0.41%.", "The integral of the spin density's size, which is 1.61 μB per atom, changes by −3.46% when squeezed and by +3.47% when stretched, so d ln m/d ln V is 1.73. The net moment changes by −0.029 and +0.032 μB per formula unit."]}, "run_times": {"this_property": ["r²SCAN relaxation in a fixed cell, 6 runs (4 atoms, 4,056 k-points, spin-polarised, 1 step): 16 to 33 s each on 16 vCPUs, summing to 2.5 min."]}}